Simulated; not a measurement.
{"property": "core-level binding energies and their shifts (XPS)", "surface": "Si₀.₅Ge₀.₅(100)-(2×1), with one Cl on each dimer atom", "species": "AlMe2(OiPr) (isopropoxodimethylaluminium), after a reaction on the surface. It is split into C4H10AlClO (with Cl from the slab, with no bond to the surface) and CH3 (bonded to the surface's Ge). Within the adsorbate 1 Al–C bond opened. Within the slab 1 Ge–Cl bond opened.", "structure_from": "r²SCAN+rVV10 in our DFT code relaxed it, after a search with a learned potential. That search was for the whole adsorbate and met this product on the way, so other products may lie lower, and the barrier to it wasn't calculated. In that functional it lies at -1.57 eV from the clean slab and the free adsorbate.", "series": ["Core levels of the products of the adsorption of compounds of Al on Si₀.₅Ge₀.₅(100)-(2×1), with one Cl on each dimer atom, changing the ligands", "Core levels of the products of the adsorption of AlMe2(OiPr) on the Cl-ended (100) faces of Si and Ge, changing the share of Ge", "Core levels of the products of the adsorption of AlMe2(OiPr) on Si₀.₅Ge₀.₅(100), changing how the surface is ended"], "slab": "The slab was cut from the bulk crystal, with 7 atomic layers and an H-capped back. The lowest 2 layers and their H are held. Here its cell has 28 Si, 28 Ge, 29 H, 8 Cl, Al, 5 C and O in all, on 1.22 nm², which makes 0.82 of the added species per nm². The alloy is one random arrangement, with each layer half Ge and every dimer Si–Ge, whereas Ge gathers at a real face.", "definition": "A binding energy is the energy that takes one electron out of that atom's core shell, with the other electrons relaxed and the nuclei held, as in the main line of an X-ray photoelectron spectrum (XPS). It counts from the clean face's vacuum level, with the substrate's own lines held where they are on the clean face, as spectra are aligned in practice. A measured spectrum counts from the sample's Fermi level, and so lies several eV lower, so it's the distances between the lines here, the substrate's included, that compare with one. A shift is this line less the other, so that a positive one is a higher binding energy. Its initial-state part is the change in the depth of the shell's Kohn–Sham level without a hole, and its final-state part is the rest, which is negative where the hole is better screened. Satellites, multiplets and vibrations are left out.", "method": "Plane-wave PAW DFT in VASP 6.6.1, in r²SCAN, HSE06 and PBEsol, all on that one structure, with a cutoff of 450 eV, real-space projectors, Gaussian smearing of 0.05 eV, a shifted 2×2 mesh, and the Coulomb kernel cut off across the vacuum. The PAW files are Si_GW, Ge_d, H, Cl_GW, Al_GW, C and O. Each energy is the difference of two self-consistent total energies, with and without the hole (ΔSCF). The hole is spherical and has no spin, and the rest of the core is frozen. The runs have no spin. The electron leaves the slab. Our own classical correction turns the thin slab, with a hole in every cell, into a thick solid with one hole. It treats the hole as a charge in a layered dielectric (after Komsa and Pasquarello, Phys. Rev. Lett. 110, 095505, 2013), whose permittivity is the slab's own answer to a field in r²SCAN. With a hole the bands' fillings are held, with few or no empty bands, so VASP's warnings of too few bands and of their order are expected. The energy is minimised until a step gains under 3 meV, or for at most 16 steps (twice, if those still gain over 30), in PBEsol from the ground state's orbitals, and then in each other functional from the last one's. That aims at the state which grows out of the ground state, though where the hole pulls an empty level down, electrons can drift into it. Ge's 3d shell is in the valence, so a hole in its 3p shell stands in for one in 3d. HSE06 took one point of that mesh, plus r²SCAN's change from there to the whole mesh. Charges are Bader's, from critic2, and count the hole's own. They're only a rough guide to a shift, since a hole makes its atom's basin swell, and the border between two atoms of one element moves easily. So a species' gain of Bader electrons overstates what the hole draws from the slab, most of all where its atom is bonded to the surface. A bond here is a distance within about 0.4 Å of the sum of two covalent radii. For H that is 0.3 Å, so a line's fragment may be named without an H that bridges to the surface.", "scale": "The calculation gives only differences, so each functional is made to match one measured line of each element, which no shift depends on: Al 2p3/2 at 72.7 eV from the Fermi level in aluminium (as given by Preobrajenski et al., 2021), with HSE06 made to match r²SCAN on AlCl3 gas instead; C 1s at 290.84 eV in CH4 gas (as given by Wang and Chong, 2025); O 1s at 539.9 eV in H2O gas (as given by Ozaki et al., 2016); Ge 3d5/2 at 36.85 eV in GeH4 gas (our estimate from the unresolved doublet's 36.9 eV in Perry and Jolly, 1973, on a later calibration); Cl 2p3/2 at 207.39 eV in HCl gas (as given by Beach, 1985); Si 2p3/2 at 107.1 eV in SiH4 gas (our estimate from the 107.3 eV that Ozaki et al., 2016 give for Si 2p, which we take for the doublet's centre). ", "known_errors": "Our lab check was on bare and ended faces of Si, Ge, diamond and SiC, small organic molecules on Si and Ge, and bare III–V faces. r²SCAN missed 31 measured shifts between two lines of one element in one sample by 0.12 eV on average, or 25% of their mean size (HSE06 by 0.12 eV and PBEsol by 0.14 eV), and by 0.6 at most, and had the right sign in 24 of the 25 of 0.2 eV or more. It missed 6 distances between lines of unlike elements by 0.17 eV on average, or 0.06% (HSE06 by 0.16 eV and PBEsol by 0.24 eV), and by 0.3 at most. In a change of those from one species or surface to another it missed by 0.23 eV, or 25% of the changes' mean size. That met our own marks. It had no case like this one, with such a species on this sort of substrate, so these values' errors may be larger. The scale of Al is set in a metallic crystal, and carries over to other materials less well. On such scales r²SCAN's binding energies of gases were off from measurements by -0.1 to +0.1 eV for Sn, -1.2 to -0.3 eV for Ti, -1.1 to -0.3 eV for Cr, +0.3 to +0.4 eV for Fe and +0.2 to +0.9 eV for Co (at most 0.3%), and no other element was tested. A distance between such a line and another element's has that error too, and shifts between like compounds should be surer. On the molecules by which we chose the PAW files, r²SCAN's shifts differed on average from those of all-electron PySCF, whose whole core relaxes, by 0.15 eV for Al (6%; 6 molecules; 0.09 eV in the final-state part alone), 0.05 eV for C (1%; 10 molecules; 0.03 eV in the final-state part alone), 0.03 eV for O (2%; 8 molecules; 0.05 eV in the final-state part alone), 0.04 eV for Ge (1%; 5 molecules; 0.10 eV in the final-state part alone), 0.09 eV for Cl (3%; 7 molecules; 0.03 eV in the final-state part alone) and 0.18 eV for Si (7%; 6 molecules; 0.11 eV in the final-state part alone). In tests on a few insulators and semiconductors, a line moved by 0.03 eV on average and 0.16 at most with the holes twice as far apart, at the same coverage (21 holes, in PBEsol); by 0.03 eV on average and 0.10 at most with a thicker slab (9 holes, in PBEsol); by 0.01 eV on average and 0.08 at most with a finer k-mesh (15 holes, in PBEsol); by 0.03 eV on average and 0.13 at most with a cutoff of 600 eV and exact projectors (9 holes, in r²SCAN). Between our thin slabs of one compound, the distance of the substrate's own lines from each other varies by up to about 0.4 eV (0.7 in SrTiO₃). No shift of a surface species from a free molecule was checked against measurements, and such a one also has the error of the face's vacuum level. The lines are for this coverage, and include the field of the species in the other cells. In three PBEsol tests outside metals, a quarter of the coverage moved a line by 0.14 to 0.37 eV, or 14 to 27% of the species' change to the vacuum level. A line also depends on its structure: bonds 0.02 Å shorter moved one molecule's Hf 4f by 0.22 eV.", "substrate": {"about": "Its own lines are of a hole on one atom near the clean slab's middle, which is only 6 Å under its outermost atoms, moved by their initial-state shifts to the mean of that element's atoms there.", "binding_energy_eV": {"Si 2p3/2": {"r²SCAN": 105.31, "HSE06": 105.43, "PBEsol": 105.36}, "Ge 3d5/2": {"r²SCAN": 34.98, "HSE06": 35.11, "PBEsol": 34.96}}, "standard_deviation_of_those_atoms'_levels_in_r²SCAN_eV": {"Si": 0.14, "Ge": 0.1}, "electronic_permittivity_in_the_slab's_middle_in_r²SCAN": 12.5, "change_of_the_vacuum_level_from_the_clean_face's_in_r²SCAN_eV": -0.21}, "lines": [{"line": "Al 2p3/2", "atom": "Al1", "which_is": "Al in C4H10AlO, bonded to O and C, and to Cl of the surface", "atoms_like_it_with_itself": 1, "bond_lengths_ang": {"O": [1.68], "C": [1.93], "surface Cl": [2.11]}, "height_over_the_clean_face's_outermost_heavy_atom_ang": 2.8, "binding_energy_eV": {"r²SCAN": 79.65, "HSE06": 79.67, "PBEsol": 79.46}, "shifts": [{"from": "free AlMe2(OiPr)'s Al bonded to O and 2 C", "eV": {"r²SCAN": 0.21, "HSE06": 0.24, "PBEsol": 0.09}, "initial-state_part_in_r²SCAN_eV": 1.37, "final-state_part_in_r²SCAN_eV": -1.16}], "in_r²SCAN": {"bader_charge_without_and_with_the_hole_e": [2.33, 2.48], "species'_gain_of_bader_electrons_with_the_hole": 0.36, "correction_for_the_hole's_images_already_included_eV": 3.36}}, {"line": "C 1s", "atom": "C2", "which_is": "C in CH3, bonded to 3 H, and to Ge of the surface", "atoms_like_it_with_itself": 1, "bond_lengths_ang": {"H": [1.09, 1.09, 1.09], "surface Ge": [1.96]}, "height_over_the_clean_face's_outermost_heavy_atom_ang": -0.1, "binding_energy_eV": {"r²SCAN": 289.51, "HSE06": 289.56, "PBEsol": 289.46}, "shifts": [{"from": "free AlMe2(OiPr)'s C bonded to 3 H and Al", "eV": {"r²SCAN": -0.07, "HSE06": -0.05, "PBEsol": -0.21}, "initial-state_part_in_r²SCAN_eV": 2.23, "final-state_part_in_r²SCAN_eV": -2.3}], "in_r²SCAN": {"bader_charge_without_and_with_the_hole_e": [-0.47, -1.24], "species'_gain_of_bader_electrons_with_the_hole": 0.48, "correction_for_the_hole's_images_already_included_eV": 2.83}}, {"line": "O 1s", "atom": "O3", "which_is": "O in C4H10AlO, bonded to C and Al", "atoms_like_it_with_itself": 1, "bond_lengths_ang": {"C": [1.42], "Al": [1.68]}, "height_over_the_clean_face's_outermost_heavy_atom_ang": 2.8, "binding_energy_eV": {"r²SCAN": 536.32, "HSE06": 536.29, "PBEsol": 536.4}, "shifts": [{"from": "free AlMe2(OiPr)'s O bonded to C and Al", "eV": {"r²SCAN": -0.47, "HSE06": -0.46, "PBEsol": -0.52}, "initial-state_part_in_r²SCAN_eV": 0.64, "final-state_part_in_r²SCAN_eV": -1.11}], "in_r²SCAN": {"bader_charge_without_and_with_the_hole_e": [-1.41, -0.78], "species'_gain_of_bader_electrons_with_the_hole": 0.19, "correction_for_the_hole's_images_already_included_eV": 3.38}}, {"line": "C 1s", "atom": "C4", "which_is": "C in C4H10AlO, bonded to H, O and 2 C", "atoms_like_it_with_itself": 1, "bond_lengths_ang": {"H": [1.1], "O": [1.42], "C": [1.52, 1.52]}, "height_over_the_clean_face's_outermost_heavy_atom_ang": 2.5, "binding_energy_eV": {"r²SCAN": 291.22, "HSE06": 291.27, "PBEsol": 291.22}, "shifts": [{"from": "free AlMe2(OiPr)'s C bonded to H, O and 2 C", "eV": {"r²SCAN": -0.68, "HSE06": -0.67, "PBEsol": -0.72}, "initial-state_part_in_r²SCAN_eV": 0.46, "final-state_part_in_r²SCAN_eV": -1.14}], "in_r²SCAN": {"bader_charge_without_and_with_the_hole_e": [0.55, -0.55], "species'_gain_of_bader_electrons_with_the_hole": 0.13, "correction_for_the_hole's_images_already_included_eV": 3.36}}, {"line": "C 1s", "atom": "C5", "which_is": "C in C4H10AlO, bonded to 3 H and Al", "atoms_like_it_with_itself": 1, "bond_lengths_ang": {"H": [1.09, 1.09, 1.09], "Al": [1.93]}, "height_over_the_clean_face's_outermost_heavy_atom_ang": 3.2, "binding_energy_eV": {"r²SCAN": 289.09, "HSE06": 289.15, "PBEsol": 289.16}, "shifts": [{"from": "free AlMe2(OiPr)'s C bonded to 3 H and Al", "eV": {"r²SCAN": -0.48, "HSE06": -0.46, "PBEsol": -0.51}, "initial-state_part_in_r²SCAN_eV": 0.62, "final-state_part_in_r²SCAN_eV": -1.1}], "in_r²SCAN": {"bader_charge_without_and_with_the_hole_e": [-0.77, -1.4], "species'_gain_of_bader_electrons_with_the_hole": 0.17, "correction_for_the_hole's_images_already_included_eV": 3.45}}, {"line": "C 1s", "atom": "C6", "which_is": "C in C4H10AlO, bonded to 3 H and C", "atoms_like_it_with_itself": 2, "bond_lengths_ang": {"H": [1.09, 1.09, 1.09], "C": [1.52]}, "height_over_the_clean_face's_outermost_heavy_atom_ang": 3.0, "binding_energy_eV": {"r²SCAN": 289.5, "HSE06": 289.52, "PBEsol": 289.5}, "shifts": [{"from": "free AlMe2(OiPr)'s C bonded to 3 H and C", "eV": {"r²SCAN": -0.79, "HSE06": -0.78, "PBEsol": -0.82}, "initial-state_part_in_r²SCAN_eV": 0.3, "final-state_part_in_r²SCAN_eV": -1.09}], "in_r²SCAN": {"bader_charge_without_and_with_the_hole_e": [0.01, -1.12], "species'_gain_of_bader_electrons_with_the_hole": 0.1, "correction_for_the_hole's_images_already_included_eV": 3.43}}, {"line": "Ge 3d5/2", "atom": "Ge7", "which_is": "surface Ge bonded to 3 Si, and to C of the species", "atoms_like_it_with_itself": 1, "bond_lengths_ang": {"Si": [2.4, 2.41, 2.45], "species C": [1.96]}, "height_over_the_clean_face's_outermost_heavy_atom_ang": -2.0, "binding_energy_eV": {"r²SCAN": 35.06, "HSE06": 35.19, "PBEsol": 35.03}, "shifts": [{"from": "the substrate's own line", "eV": {"r²SCAN": 0.07, "HSE06": 0.08, "PBEsol": 0.07}, "initial-state_part_in_r²SCAN_eV": -0.12, "final-state_part_in_r²SCAN_eV": 0.19}], "in_r²SCAN": {"bader_charge_without_and_with_the_hole_e": [0.18, -0.48], "correction_for_the_hole's_images_already_included_eV": 2.6}}, {"line": "Cl 2p3/2", "atom": "Cl8", "which_is": "surface Cl bonded to Al of the species", "atoms_like_it_with_itself": 1, "bond_lengths_ang": {"species Al": [2.11]}, "height_over_the_clean_face's_outermost_heavy_atom_ang": 2.4, "binding_energy_eV": {"r²SCAN": 204.45, "HSE06": 204.44, "PBEsol": 204.42}, "in_r²SCAN": {"bader_charge_without_and_with_the_hole_e": [-0.82, 0.01], "correction_for_the_hole's_images_already_included_eV": 3.34}}], "agreement_of_the_functionals": {"shifts_whose_sign_they_agree_on": 4, "shifts_whose_sign_they_disagree_on": 0, "other_shifts_within_0.1_eV_of_zero_in_one_or_more": 3, "their_mean_span": "0.07 eV, or 18% of the shifts' mean size"}, "clean_face's_top_atoms'_binding_energies_in_r²SCAN_eV": ["Cl bonded to Ge, 0.1 Å deep: 204.16", "Ge bonded to Cl, 2 Ge and Si, 2.0 Å deep: 35.53", "Cl bonded to Si, 0.1 Å deep: 204.76", "Ge bonded to Cl, 2 Si and Ge, 2.1 Å deep: 35.53", "Ge bonded to Cl and 3 Si, 2.1 Å deep: 35.52"], "structure": {"about": "In Å, with z along the outward normal. The atoms with lines are numbered, and the rest of the species and the slab's nearest atoms follow.", "cell_ang": [[11.067, 0.0, 0.0], [0.0, 11.067, 0.0], [0.0, 0.0, 26.0]], "atoms": ["Al1 0.00 0.00 0.00", "C2 0.68 -0.06 -2.92", "O3 0.87 1.43 0.05", "C4 0.77 2.81 -0.27", "C5 0.86 -1.68 0.38", "C6 2.03 3.50 0.22", "Ge7 1.14 -0.47 -4.79", "Cl8 -2.08 0.04 -0.36", "H 0.72 -1.98 1.42", "H 1.94 -1.62 0.20", "H 0.46 -2.49 -0.24", "H 0.43 -1.01 -2.45", "H 1.55 0.39 -2.44", "H -0.17 0.62 -2.89", "C -0.48 3.43 0.32", "H 2.05 4.55 -0.10", "H 2.92 3.00 -0.16", "H 2.06 3.48 1.31", "H 0.72 2.90 -1.37", "H -1.38 2.92 -0.03", "H -0.45 3.36 1.41", "H -0.56 4.48 0.05", "Si 2.10 1.33 -6.06", "Si -0.66 -1.41 -6.10", "Si 2.87 -2.21 -4.82", "Cl 3.37 2.85 -2.98", "Cl -2.15 2.71 -2.92", "Cl -2.06 -2.61 -2.92", "Cl 0.60 5.66 -2.77", "Cl 3.33 -2.71 -2.88"]}, "run_times": ["the ground state of a slab in VASP, in PBEsol and then r²SCAN, with its answer to a field (100 atoms): 1,382 s on 16 vCPUs (AMD EPYC).", "the ground state of a slab in VASP, in PBEsol and then r²SCAN and then HSE06 (100 atoms): 1,817 s on 16 vCPUs (AMD EPYC).", "a core hole of a slab in VASP, in PBEsol and then r²SCAN, 8 runs (100 atoms): 420 to 753 s each on 16 vCPUs (AMD EPYC, Intel Xeon).", "a core hole of a slab in VASP, in PBEsol and then r²SCAN and then HSE06, 8 runs (100 atoms): 1,062 to 1,906 s each on 16 vCPUs (AMD EPYC, Intel Xeon)."]}